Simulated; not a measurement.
{"formula": "TiB2", "space_group": "P6/mmm", "property": "core-level binding energy in X-ray photoemission", "of": {"line": "Ti 2p3/2"}, "method": {"name": "HSE06 without the valence electrons' spin–orbit coupling, with a core electron lifted to the Fermi level on one atom in a supercell of 81 atoms, and the valence electrons relaxed (ΔSCF)", "program": "dft", "known_error": "In our tests without moments, this calculation in HSE06 missed 25 measured lines of B to Ti by 0.45 eV on average, mostly on the low side."}, "notes": ["The energies are the calculation's own, with no measured line to set their scale. In the supercell, the DFT code's search for a lower state of the electrons was off. Satellites, vibrations and surfaces are left out."], "structure": {"cell": {"a": 3.025, "c": 3.222}, "sites": [["Ti", "1a", 0, 0, 0], ["B", "2d", "1/3", "2/3", 0.5]], "relaxed_in": "r²SCAN", "starting_structure": "a measured one from the Crystallography Open Database"}, "values": {"binding_energy_from_the_fermi_level_eV": 454.44, "counted_from": "the Fermi level"}, "ground_state": {"method": "r²SCAN", "program": "dft", "energy_above_hull_meV_per_atom": 0, "magnetic_order": "none"}, "notes_on_the_results": {"notes": ["The same calculation in plain r²SCAN gives 457.06 eV. Part of that difference is the core's own, and alike in all of the element's crystals.", "The energies include +0.06 eV, by which a finer search of the k-points moves their zero in the ground state's own functional."]}, "run_times": {"this_property": ["HSE06 single point (3 atoms, 12×12×12 k-mesh): 48 s on 16 vCPUs (AMD EPYC).", "HSE06 ΔSCF core-level binding energy from a ground state and a spin-polarised core-hole run (81 atoms, 4×4×4 k-mesh): 1.8 h on 32 vCPUs (AMD EPYC).", "r²SCAN single point (3 atoms, 12×12×12 k-mesh): 4 s on 4 vCPUs (Intel Xeon).", "r²SCAN ΔSCF core-level binding energy from a ground state and a spin-polarised core-hole run (81 atoms, 4×4×4 k-mesh): 99 s on 16 vCPUs (AMD EPYC).", "Together these used 58 vCPU-hours."]}}